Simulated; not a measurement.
{"material": "amorphous SiO₂/largely crystalline HfO₂ with an oxide layer of 50% Ba and 50% Nb", "family": "dipole layers between amorphous silica and largely crystalline hafnia", "design": {"dopant": "Ba", "codopant": "Nb", "share": 50}, "added_cations_1e14_per_cm2": {"Ba": 3.63, "Nb": 3.63}, "method": "Learned potentials made this structure. NEP89 quenched the two films, and PET-MAD relaxed them, and then, with every mass set to 25 u, melted the middle of the stack at 5000 K, held it at 3200 K for 4.5 ps, cooled it to 1400 K in 9 ps and then to 100 K, and relaxed it. r²SCAN at 500 eV (PAW, Γ point, dipole correction) then relaxed it for up to 12 steps, towards 0.12 eV/Å. Atoms tagged 0 stayed where the potentials put them, and those tagged 2 moved as one body. The undoped stacks' and crystalline oxides' values were calculated beforehand in the DFT code, with the same PAW files. A threshold shift is the vacuum step of a blank, which is the same stack with a layer of HfO₂, less this stack's.", "check_against_measurements": "This method missed its check: for six elements, differences between mean shifts were 0.32 V off, where 0.25 was allowed and predicting no change gives 0.44. That supports a large change's direction, and not its size. The other quantities are unchecked. No measured shift was compared for Ba. No measured shift was compared for Nb.", "limits": "There is no silicon channel, gate metal or fixed charge, and the layer was put at the interface by hand. The potentials have no explicit long-range electrostatics. PET-MAD's energies favour large dipoles more than r²SCAN's do, so it probably exaggerates differences between layers. The slab's free faces can set its gap. The melt's height is fixed by an assumed volume for each oxide, which the added thickness mostly repeats.", "note": "This is one small glass. Its step scatters from glass to glass by 0.6 to 1.2 V, depending on the layer, so only the mean of many is a prediction. A state's shares are as the DFT code divides it among the atoms, and another division would give other shares.", "zero_of_the_shifts": "The blank only adds HfO₂ to HfO₂, which should shift nothing, yet its vacuum step lies 0.26 ± 0.05 V from that of the stack with no layer, for an unknown cause. So the zero of these shifts is unsure by about that much, and those from the blank were mostly more negative than the measured ones.", "threshold_shift_of_all_cells_V": {"mean": -0.804, "standard_error": 0.074, "cells": 128, "mean_from_the_stack_with_no_layer": -0.539}, "r2SCAN": {"vacuum_step_hafnia_less_silica_eV": -1.775, "slab_gap_eV": 2.826, "highest_filled_state_shares": {"Si": 0.05, "O": 0.94, "Hf": 0.0, "Ba": 0.01, "Nb": 0.0}, "lowest_empty_state_shares": {"Si": 0.0, "O": 0.45, "Hf": 0.55, "Ba": 0.0, "Nb": 0.0}, "threshold_shift_V": 0.235, "largest_force_left_eV_per_angstrom": 0.092, "dopants": {"Ba": {"effective_coordination_number": 5.61, "oxygen_bond_angstrom": 2.709, "share_of_its_oxygens_on_Si": 0.43, "share_of_its_oxygens_on_Hf": 0.38}, "Nb": {"effective_coordination_number": 4.18, "oxygen_bond_angstrom": 1.885, "share_of_its_oxygens_on_Si": 0.22, "share_of_its_oxygens_on_Hf": 0.5}}, "Si_O_Si_bridges": 44, "oxygens_on_one_Si": 8, "O_O_bonds": 0}, "structure_from_the_learned_potentials": {"cell_angstrom": [10.5, 10.5, 30.0], "elements": "Si O Si O O O O Si Si Si O Si Si O O O O O Si O O O Si Si O O Si O O Si Si O Si O O O O O Si O O Si O O O O O Si Si O O O O Si Si O O O O O O Si Si O O O O Si O Si O O O Hf Hf O Hf Hf O Hf Hf O O O O O O O O O Hf Hf Hf O O O O O O O Hf Hf Hf Hf O O O O Hf O O O Hf O O Hf O O O O O Hf O O O O O Hf O O O O Hf O Hf Hf Hf Hf O O O O O Hf Ba O Nb O O Nb O O Nb Ba O O O O O O Nb O O Ba Ba O", "tags": "1111100100001101100111010101011000010011100001010010110000011100101110112221112112112111112221111212111212121111121222121121221211121111121112211111111111111111111111", "positions_angstrom": [[6.447, 6.811, 9.769], [8.844, 9.516, 12.13], [1.839, 4.204, 10.679], [3.079, 0.612, 12.486], [7.16, 0.307, 9.798], [4.228, 0.771, 6.069], [3.615, 0.023, 8.424], [10.102, 6.054, 10.151], [8.544, 1.323, 6.185], [1.654, 8.799, 6.689], [7.317, 7.693, 6.166], [6.32, 3.353, 6.221], [7.519, 4.416, 11.019], [7.215, 3.171, 10.05], [10.498, 6.438, 8.61], [7.479, 4.038, 12.56], [8.892, 5.035, 10.381], [3.289, 8.769, 6.52], [4.272, 9.977, 7.039], [4.898, 9.484, 10.468], [8.524, 3.39, 14.734], [8.094, 7.171, 12.877], [1.027, 1.058, 5.9], [5.836, 2.85, 9.269], [3.034, 5.487, 8.086], [5.066, 1.689, 10.064], [7.544, 6.204, 6.809], [9.868, 7.459, 10.931], [8.376, 9.32, 8.049], [5.94, 0.246, 13.852], [8.536, 1.818, 14.333], [3.107, 3.1, 7.195], [0.102, 6.146, 7.03], [7.594, 2.522, 5.636], [7.888, 10.376, 5.769], [0.604, 0.526, 12.276], [9.104, 5.886, 6.502], [1.35, 9.315, 8.231], [1.949, 1.255, 11.63], [9.639, 0.438, 10.136], [0.731, 5.325, 11.087], [2.081, 4.222, 7.73], [1.308, 1.248, 7.506], [0.946, 4.78, 6.723], [2.177, 1.953, 5.122], [1.815, 2.913, 11.644], [8.712, 1.345, 7.829], [5.74, 0.281, 10.655], [7.343, 9.203, 6.769], [6.665, 4.953, 6.228], [4.623, 0.238, 14.736], [1.139, 9.95, 5.642], [6.048, 0.496, 12.262], [4.041, 5.459, 9.359], [8.544, 0.18, 8.953], [5.803, 9.532, 7.161], [6.145, 2.661, 7.699], [0.892, 7.412, 6.381], [7.179, 6.339, 8.388], [8.919, 1.541, 12.762], [1.478, 3.728, 9.162], [9.562, 0.415, 11.784], [2.012, 0.276, 8.617], [4.918, 3.121, 5.384], [3.166, 5.157, 10.705], [10.025, 1.533, 5.54], [1.846, 0.788, 10.088], [8.481, 8.046, 11.586], [4.957, 4.188, 9.2], [3.613, 2.255, 5.895], [4.83, 6.884, 9.433], [6.457, 5.608, 10.833], [2.184, 9.688, 23.029], [9.19, 8.017, 24.159], [0.451, 5.58, 22.551], [0.554, 3.746, 21.393], [9.216, 2.681, 21.956], [9.276, 1.732, 17.464], [9.2, 4.591, 23.056], [3.997, 5.587, 18.602], [5.693, 7.874, 20.35], [7.441, 6.772, 24.287], [5.831, 1.838, 19.97], [7.583, 1.172, 21.716], [5.688, 1.624, 23.733], [3.959, 8.904, 20.931], [9.171, 0.642, 19.375], [5.33, 7.098, 18.561], [4.859, 7.17, 15.131], [4.022, 1.157, 21.755], [3.931, 0.289, 23.566], [7.432, 0.288, 23.578], [5.688, 8.025, 24.153], [7.681, 8.793, 20.325], [3.948, 3.666, 21.501], [2.349, 9.713, 19.196], [2.185, 1.68, 20.087], [3.943, 9.211, 24.869], [9.14, 5.699, 18.982], [9.191, 1.621, 23.749], [0.679, 0.305, 19.674], [3.452, 5.728, 14.543], [3.916, 0.413, 19.752], [3.951, 5.583, 22.549], [0.514, 0.837, 17.786], [2.19, 1.625, 23.731], [7.285, 6.215, 20.587], [2.179, 7.118, 22.352], [7.587, 4.445, 19.389], [3.874, 6.268, 20.59], [5.598, 9.704, 19.347], [5.225, 7.396, 12.462], [2.248, 2.643, 21.92], [5.701, 4.597, 23.046], [7.169, 5.812, 14.874], [0.43, 0.287, 23.576], [5.681, 7.117, 22.347], [3.94, 6.77, 24.29], [7.336, 8.0, 10.424], [0.436, 9.207, 24.878], [4.352, 1.076, 17.93], [7.272, 0.296, 19.764], [7.43, 9.21, 24.878], [3.397, 5.345, 16.646], [2.2, 4.595, 23.048], [0.441, 6.766, 24.296], [7.369, 3.732, 21.409], [7.456, 5.581, 22.549], [9.215, 3.206, 19.898], [7.215, 0.841, 17.736], [1.852, 4.334, 14.803], [5.69, 9.69, 23.017], [5.829, 2.42, 17.654], [0.381, 8.883, 20.648], [0.24, 4.471, 19.369], [9.305, 7.56, 20.143], [5.646, 2.663, 21.933], [2.187, 8.02, 24.158], [9.994, 8.207, 18.304], [0.568, 6.09, 16.49], [0.279, 1.213, 21.721], [9.193, 7.114, 22.351], [9.184, 9.684, 23.032], [2.264, 7.97, 20.452], [10.256, 5.634, 13.889], [4.95, 4.69, 13.663], [6.273, 7.421, 13.852], [2.174, 4.475, 18.746], [5.53, 4.239, 18.764], [6.619, 4.139, 14.396], [9.436, 1.135, 15.507], [0.05, 3.511, 17.499], [1.006, 7.656, 17.308], [3.025, 8.434, 11.529], [6.624, 9.247, 14.257], [2.587, 2.473, 16.599], [2.401, 7.168, 18.561], [5.775, 3.342, 15.899], [0.533, 6.214, 20.567], [6.971, 1.373, 14.474], [1.818, 4.024, 16.687], [1.675, 8.794, 16.105], [2.25, 6.776, 13.527], [2.042, 0.602, 14.962], [5.061, 9.204, 16.763], [7.772, 3.276, 17.793]]}, "structure_after_r2SCAN": {"cell_angstrom": [10.5, 10.5, 30.0], "elements": "Si O Si O O O O Si Si Si O Si Si O O O O O Si O O O Si Si O O Si O O Si Si O Si O O O O O Si O O Si O O O O O Si Si O O O O Si Si O O O O O O Si Si O O O O Si O Si O O O Hf Hf O Hf Hf O Hf Hf O O O O O O O O O Hf Hf Hf O O O O O O O Hf Hf Hf Hf O O O O Hf O O O Hf O O Hf O O O O O Hf O O O O O Hf O O O O Hf O Hf Hf Hf Hf O O O O O Hf Ba O Nb O O Nb O O Nb Ba O O O O O O Nb O O Ba Ba O", "tags": "1111100100001101100111010101011000010011100001010010110000011100101110112221112112112111112221111212111212121111121222121121221211121111121112211111111111111111111111", "positions_angstrom": [[6.465, 6.811, 9.778], [8.874, 9.545, 12.107], [1.831, 4.202, 10.674], [3.192, 0.725, 12.45], [7.19, 0.337, 9.807], [4.228, 0.771, 6.069], [3.615, 0.023, 8.424], [10.133, 6.081, 10.148], [8.544, 1.323, 6.185], [1.654, 8.799, 6.689], [7.317, 7.693, 6.166], [6.32, 3.353, 6.221], [7.58, 4.436, 10.996], [7.246, 3.194, 10.039], [10.498, 6.438, 8.61], [7.634, 4.052, 12.534], [8.919, 5.069, 10.326], [3.289, 8.769, 6.52], [4.272, 9.977, 7.039], [4.957, 9.536, 10.513], [8.775, 3.458, 14.669], [8.202, 7.181, 12.849], [1.027, 1.058, 5.9], [5.861, 2.879, 9.267], [3.034, 5.487, 8.086], [5.099, 1.729, 10.084], [7.544, 6.204, 6.809], [9.924, 7.503, 10.898], [8.376, 9.32, 8.049], [6.148, 0.314, 13.856], [8.784, 1.88, 14.296], [3.107, 3.1, 7.195], [0.102, 6.146, 7.03], [7.594, 2.522, 5.636], [7.888, 10.376, 5.769], [0.725, 0.388, 12.22], [9.104, 5.886, 6.502], [1.35, 9.315, 8.231], [2.002, 1.272, 11.61], [9.686, 0.423, 10.1], [0.749, 5.345, 11.095], [2.081, 4.222, 7.73], [1.308, 1.248, 7.506], [0.946, 4.78, 6.723], [2.177, 1.953, 5.122], [1.759, 2.92, 11.656], [8.712, 1.345, 7.829], [5.792, 0.337, 10.685], [7.343, 9.203, 6.769], [6.665, 4.953, 6.228], [4.824, 0.368, 14.726], [1.139, 9.95, 5.642], [6.19, 0.578, 12.268], [4.048, 5.463, 9.356], [8.544, 0.18, 8.953], [5.803, 9.532, 7.161], [6.145, 2.661, 7.699], [0.892, 7.412, 6.381], [7.179, 6.339, 8.388], [9.135, 1.588, 12.717], [1.471, 3.731, 9.16], [9.668, 0.398, 11.745], [2.012, 0.276, 8.617], [4.918, 3.121, 5.384], [3.184, 5.112, 10.699], [10.025, 1.533, 5.54], [1.888, 0.856, 10.062], [8.535, 8.069, 11.553], [4.998, 4.223, 9.178], [3.613, 2.255, 5.895], [4.839, 6.886, 9.47], [6.496, 5.615, 10.853], [2.628, 9.812, 22.968], [9.634, 8.141, 24.098], [0.895, 5.704, 22.49], [0.987, 3.861, 21.346], [9.658, 2.793, 21.892], [9.653, 1.825, 17.423], [9.644, 4.715, 22.995], [4.416, 5.671, 18.538], [6.137, 7.97, 20.266], [7.885, 6.896, 24.226], [6.271, 1.936, 19.936], [8.024, 1.28, 21.66], [6.132, 1.748, 23.672], [4.399, 9.017, 20.881], [9.615, 0.771, 19.35], [5.732, 7.194, 18.486], [5.031, 7.218, 15.136], [4.457, 1.288, 21.707], [4.375, 0.413, 23.505], [7.876, 0.412, 23.516], [6.132, 8.149, 24.091], [8.134, 8.895, 20.26], [4.391, 3.787, 21.447], [2.801, 9.818, 19.118], [2.622, 1.79, 20.029], [4.387, 9.335, 24.808], [9.575, 5.83, 18.933], [9.635, 1.745, 23.688], [1.127, 0.418, 19.583], [3.663, 5.791, 14.488], [4.364, 0.514, 19.732], [4.395, 5.707, 22.488], [0.918, 0.929, 17.691], [2.634, 1.749, 23.67], [7.687, 6.324, 20.526], [2.623, 7.242, 22.291], [8.014, 4.569, 19.326], [4.304, 6.382, 20.524], [6.037, 9.801, 19.293], [5.345, 7.475, 12.487], [2.688, 2.761, 21.86], [6.145, 4.721, 22.985], [7.364, 5.864, 14.879], [0.874, 0.411, 23.515], [6.125, 7.241, 22.286], [4.384, 6.894, 24.229], [7.371, 8.0, 10.418], [0.88, 9.331, 24.816], [4.772, 1.184, 17.924], [7.713, 0.39, 19.713], [7.874, 9.334, 24.817], [3.766, 5.396, 16.606], [2.644, 4.719, 22.987], [0.885, 6.89, 24.235], [7.811, 3.849, 21.358], [7.9, 5.705, 22.488], [9.637, 3.336, 19.845], [7.656, 0.961, 17.715], [2.136, 4.342, 14.798], [6.134, 9.814, 22.956], [6.24, 2.509, 17.637], [0.833, 9.007, 20.598], [0.664, 4.59, 19.329], [9.773, 7.694, 20.073], [6.089, 2.788, 21.882], [2.631, 8.144, 24.097], [10.462, 8.36, 18.247], [0.995, 6.247, 16.413], [0.725, 1.33, 21.664], [9.637, 7.238, 22.29], [9.628, 9.808, 22.971], [2.712, 8.081, 20.392], [10.444, 5.656, 13.922], [5.166, 4.75, 13.647], [6.426, 7.475, 13.85], [2.592, 4.575, 18.737], [5.95, 4.34, 18.725], [6.836, 4.199, 14.367], [9.742, 1.237, 15.454], [0.452, 3.609, 17.48], [1.459, 7.794, 17.233], [3.1, 8.486, 11.549], [6.784, 9.299, 14.252], [3.022, 2.539, 16.614], [2.83, 7.274, 18.491], [6.061, 3.368, 15.882], [0.983, 6.339, 20.515], [7.24, 1.391, 14.464], [2.224, 4.068, 16.677], [2.248, 8.912, 16.063], [2.408, 6.789, 13.484], [2.266, 0.777, 14.915], [5.056, 9.267, 16.732], [8.191, 3.396, 17.737]]}, "run_times": ["melt and quench of 2 cells with the learned potential PET-MAD, 64 runs (166 atoms): 2,887 to 5,037 s each on 4 vCPUs (AMD EPYC, Intel Xeon).", "r²SCAN relaxation, 128 runs (166 atoms): 111 to 1,310 s each on 16 vCPUs (AMD EPYC, Intel Xeon).", "HSE06 single point, 4 runs (166 atoms): 377 to 458 s each on 16 vCPUs (AMD EPYC)."]}